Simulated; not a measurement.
{"formula": "Ca3Sc2ZrAs6", "space_group": "C2/m", "property": "electric field gradients and quadrupole couplings", "method": {"name": "r²SCAN", "program": "dft", "known_error": "In our tests on 74 crystals, 83 quadrupole couplings of various elements lay typically 10% from the measured ones, and within 25% four times in five, though small ones can be far off."}, "notes": ["The gradients are for atoms at rest. Vzz is the tensor's principal value of largest size. A coupling is the size of eQVzz/h, for the isotope's tabulated quadrupole moment Q (Stone, IAEA, INDC(NDS)-0833, 2021). A site's number counts its element's sites in the structure's order."], "caution": "Some of these results are doubtful; see the notes after them.", "structure": {"cell": {"a": 6.903, "b": 11.943, "c": 7.156, "beta": 108.73}, "sites": [["Ca", "2a", 0, 0, 0], ["Ca", "4g", 0, 0.333, 0], ["Sc", "4h", 0, 0.1666, 0.5], ["Zr", "2d", 0, 0.5, 0.5], ["As", "4i", 0.243, 0, 0.7234], ["As", "8j", 0.2403, 0.3342, 0.7237]], "relaxed_in": "r²SCAN", "starting_structure": "a calculated one from the Alexandria database"}, "values": {"sites": {"Ca1": {"Vzz_1e21_V_per_m2": 0.43, "asymmetry": 0.44, "isotope": "43Ca", "quadrupole_coupling_size_MHz": 0.426, "highest_NQR_line_MHz": 0.089}, "Ca2": {"Vzz_1e21_V_per_m2": -0.27, "asymmetry": 0.7, "isotope": "43Ca", "quadrupole_coupling_size_MHz": 0.27, "highest_NQR_line_MHz": 0.055}, "Sc": {"Vzz_1e21_V_per_m2": -0.28, "asymmetry": 0.07, "isotope": "45Sc", "quadrupole_coupling_size_MHz": 1.48, "highest_NQR_line_MHz": 0.316}, "Zr": {"Vzz_1e21_V_per_m2": -0.32, "asymmetry": 0.16, "isotope": "91Zr", "quadrupole_coupling_size_MHz": 1.34, "highest_NQR_line_MHz": 0.401}, "As1": {"Vzz_1e21_V_per_m2": -1.58, "asymmetry": 0.44, "Vzz_axis": "at 69° to its shortest bond (to Zr)", "isotope": "75As", "quadrupole_coupling_size_MHz": 11.9, "highest_NQR_line_MHz": 6.12}, "As2": {"Vzz_1e21_V_per_m2": -1.45, "asymmetry": 0.45, "Vzz_axis": "at 69° to its shortest bond (to Zr)", "isotope": "75As", "quadrupole_coupling_size_MHz": 10.9, "highest_NQR_line_MHz": 5.64}}}, "ground_state": {"method": "r²SCAN", "program": "dft", "energy_above_hull_meV_per_atom": 69, "magnetic_order": "none"}, "notes_on_the_results": {"notes": ["At As1, a coarser mesh of k-points changes the gradient by 9%.", "At As2, a coarser mesh of k-points changes the gradient by 8%.", "By Löwdin's projections, As1's p orbital along the axis of Vzz holds 1.37 electrons, and the two across it 1.34 each on average; As2's p orbital along the axis of Vzz holds 1.37 electrons, and the two across it 1.34 each on average. These counts move charge from anions to cations, so they compare only between sites with like neighbours, and to about 0.03 electron. In our tests an imbalance of under 0.2 electron followed the gradient poorly.", "At Ca1, Ca2, Sc and Zr, a coarser mesh of k-points may change the gradient by up to a quarter, or by 0.04 × 10²¹ V/m² where it is small."]}, "run_times": {"this_property": ["r²SCAN single point with electric field gradients, 2 runs (12 atoms): 15 s (9×9×9 k-mesh) and 21 s (7×7×7 k-mesh) on 16 vCPUs (AMD EPYC).", "r²SCAN single point (12 atoms, 7×7×7 k-mesh): 33 s on 16 vCPUs (Intel Xeon).", "Together these used 18 vCPU-minutes."]}}